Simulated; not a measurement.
{"formula": "CdZn4Te4Se", "space_group": "Imm2", "property": "effective masses", "method": {"name": "r²SCAN+rVV10 without spin–orbit coupling or phonons, as the bare bands' conductivity masses, averaged over each edge's carriers at 300 K", "program": "The DFT code and BoltzTraP2 26.3.1", "known_error": "In our tests against HSE06 with spin–orbit coupling, r²SCAN's mean masses were 8% off for the electrons of 12 semiconductors and 13% off for the holes of nine, which were mostly too light."}, "notes": ["A carrier's mass is the harmonic mean over directions.", "The distance to the next band is the least at one k-point, among the states within 0.1 eV of the edge.", "Spin–orbit coupling on its heavy atoms can change the masses markedly.", "The remaining notes are on the crystal's structure and ground state.", "The gap in r²SCAN+rVV10 is typically 20 to 30% too narrow, by our tests.", "With spin–orbit coupling a gap in r²SCAN+rVV10 is usually too narrow, so it needn't be nearer the real one than the gap without."], "values": {"electron_mass_mₑ": 0.12, "electron_masses_by_direction_mₑ": {"along b": 0.12, "along c": 0.12, "along a": 0.12}, "electron_density_of_states_mass_mₑ": 0.11, "effective_density_of_conduction_states_at_300_K_per_cm3": 9.6e+17, "conduction_bottom_at": "Γ", "distance_to_the_next_conduction_band_eV": 1.18, "hole_mass_mₑ": 0.48, "hole_masses_by_direction_mₑ": {"along a": 0.25, "along c": 0.56, "along b": 2.0}, "hole_density_of_states_mass_mₑ": 0.86, "effective_density_of_valence_states_at_300_K_per_cm3": 2e+19, "valence_top_at": "Γ", "distance_to_the_next_valence_band_eV": 0.0}, "structure": {"cell": {"a": 4.304, "b": 21.422, "c": 6.096}, "sites": [["Cd", "2a", 0, 0, 0], ["Zn", "4d", 0, 0.2029, 0.0339], ["Zn", "4d", 0, 0.4031, 0.0316], ["Te", "4d", 0, 0.1029, 0.2847], ["Te", "4d", 0, 0.3027, 0.2849], ["Se", "2b", 0, 0.5, 0.246]], "relaxed_in": "r²SCAN+rVV10", "starting_structure": "a calculated one, made by putting other elements into a structure from the Materials Project or the Crystallography Open Database and relaxing it with the learned potential PET-OMat"}, "ground_state": {"method": "r²SCAN+rVV10", "program": "dft", "energy_above_hull_meV_per_atom": 13, "magnetic_order": "none"}, "run_times": {"this_property": ["r²SCAN+rVV10 single point with band energies (10 atoms, 36 k-points, bands at 48 k-points): 61 s on 4 vCPUs (Intel Xeon).", "r²SCAN+rVV10 single point with band energies, 5 runs (10 atoms, 36 k-points): from 20 s (bands at 162 k-points) to 74 s (bands at 320 k-points) on 16 vCPUs, summing to 3.3 min.", "BoltzTraP2, band interpolation and Boltzmann transport (10 atoms, 5 bands, 644 irreducible k-points): 33 s on 4 vCPUs (AMD EPYC).", "Together these used 59 vCPU-minutes."]}}